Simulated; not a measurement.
{"material": "amorphous SiO₂/largely crystalline HfO₂ with an oxide layer of 50% Ga and 50% Sn", "family": "dipole layers between amorphous silica and largely crystalline hafnia", "design": {"dopant": "Sn", "codopant": "Ga", "share": 50}, "added_cations_1e14_per_cm2": {"Ga": 3.63, "Sn": 3.63}, "method": "Learned potentials made this structure. NEP89 quenched the two films, and PET-MAD relaxed them, and then, with every mass set to 25 u, melted the middle of the stack at 5000 K, held it at 3200 K for 4.5 ps, cooled it to 1400 K in 9 ps and then to 100 K, and relaxed it. r²SCAN at 500 eV (PAW, Γ point, dipole correction) then relaxed it for up to 12 steps, towards 0.12 eV/Å. Atoms tagged 0 stayed where the potentials put them, and those tagged 2 moved as one body. The undoped stacks' and crystalline oxides' values were calculated beforehand in the DFT code, with the same PAW files. A threshold shift is the vacuum step of a blank, which is the same stack with a layer of HfO₂, less this stack's.", "check_against_measurements": "This method missed its check: for six elements, differences between mean shifts were 0.32 V off, where 0.25 was allowed and predicting no change gives 0.44. That supports a large change's direction, and not its size. The other quantities are unchecked. No measured shift was compared for Ga. No measured shift was compared for Sn.", "limits": "There is no silicon channel, gate metal or fixed charge, and the layer was put at the interface by hand. The potentials have no explicit long-range electrostatics. PET-MAD's energies favour large dipoles more than r²SCAN's do, so it probably exaggerates differences between layers. The slab's free faces can set its gap. The melt's height is fixed by an assumed volume for each oxide, which the added thickness mostly repeats.", "note": "This is one small glass. Its step scatters from glass to glass by 0.6 to 1.2 V, depending on the layer, so only the mean of many is a prediction. A state's shares are as the DFT code divides it among the atoms, and another division would give other shares.", "zero_of_the_shifts": "The blank only adds HfO₂ to HfO₂, which should shift nothing, yet its vacuum step lies 0.26 ± 0.05 V from that of the stack with no layer, for an unknown cause. So the zero of these shifts is unsure by about that much, and those from the blank were mostly more negative than the measured ones.", "threshold_shift_of_all_cells_V": {"mean": 0.035, "standard_error": 0.071, "cells": 122, "mean_from_the_stack_with_no_layer": 0.296}, "r2SCAN": {"vacuum_step_hafnia_less_silica_eV": -3.021, "slab_gap_eV": 2.621, "highest_filled_state_shares": {"Si": 0.03, "O": 0.94, "Hf": 0.0, "Sn": 0.0, "Ga": 0.02}, "lowest_empty_state_shares": {"Si": 0.03, "O": 0.56, "Hf": 0.1, "Sn": 0.28, "Ga": 0.03}, "threshold_shift_V": 1.625, "largest_force_left_eV_per_angstrom": 0.098, "dopants": {"Ga": {"effective_coordination_number": 4.6, "oxygen_bond_angstrom": 1.91, "share_of_its_oxygens_on_Si": 0.44, "share_of_its_oxygens_on_Hf": 0.56}, "Sn": {"effective_coordination_number": 4.71, "oxygen_bond_angstrom": 2.026, "share_of_its_oxygens_on_Si": 0.41, "share_of_its_oxygens_on_Hf": 0.53}}, "Si_O_Si_bridges": 40, "oxygens_on_one_Si": 16, "O_O_bonds": 0}, "structure_from_the_learned_potentials": {"cell_angstrom": [10.5, 10.5, 29.0], "elements": "Si O O Si O O O O O O O O O O Si O O O O Si O Si O Si O O O Si O O Si O Si Si O O O O O Si O O Si Si Si Si Si O O O O O O Si Si O O O Si Si Si Si O O O O O O Si Si O O O O Hf O O Hf Hf O O Hf O O O O O Hf Hf O O Hf Hf O O Hf O O O O O Hf O O O Hf Hf Hf O O Hf O O O Hf O O O O O O O O Hf O Hf Hf Hf Hf O O O O O O O O Hf Hf Hf Hf O O O O Sn O O O O O O O O Sn Ga O Ga Sn Ga O Sn O O O Ga", "tags": "1001111100110100100000001010110110011001000101000001100100111100111110012212212222211111122211212111212122211212122211221122112121112212122211111111111111111111111111", "positions_angstrom": [[5.521, 5.231, 9.934], [6.033, 1.217, 6.322], [3.886, 8.082, 8.638], [4.098, 8.836, 13.872], [0.883, 1.351, 12.032], [9.693, 3.403, 16.503], [2.841, 2.067, 10.03], [6.955, 4.699, 10.527], [4.447, 2.524, 8.049], [1.002, 2.716, 5.285], [3.677, 2.596, 12.418], [7.899, 2.768, 12.09], [8.086, 0.843, 8.008], [1.45, 7.829, 9.709], [3.244, 1.565, 8.578], [6.092, 9.52, 7.854], [1.765, 4.049, 11.348], [9.304, 9.105, 8.057], [6.905, 5.936, 6.051], [1.547, 9.244, 5.889], [5.449, 5.414, 8.301], [9.769, 4.477, 8.518], [0.288, 3.91, 7.418], [2.596, 6.413, 6.012], [9.146, 1.588, 14.205], [10.462, 9.365, 5.61], [7.744, 9.898, 10.137], [6.982, 0.121, 7.024], [9.562, 4.644, 11.72], [5.225, 6.666, 10.59], [2.14, 1.703, 5.9], [4.016, 4.879, 17.918], [9.45, 7.86, 15.962], [4.805, 9.402, 8.825], [7.857, 9.764, 5.956], [8.942, 3.439, 9.499], [2.907, 8.282, 14.804], [8.753, 5.523, 7.828], [1.642, 5.239, 5.414], [3.171, 3.303, 11.045], [5.622, 3.816, 6.15], [9.032, 7.354, 5.993], [8.516, 5.862, 6.264], [7.79, 2.454, 13.701], [4.952, 2.414, 6.498], [0.133, 0.042, 11.519], [9.152, 8.893, 6.422], [4.192, 6.049, 5.993], [2.104, 0.169, 5.348], [2.278, 7.878, 5.307], [9.487, 4.816, 5.403], [4.324, 4.246, 10.429], [5.485, 8.528, 14.537], [5.515, 5.344, 6.665], [2.284, 7.912, 8.389], [5.198, 9.338, 10.378], [2.138, 6.531, 7.567], [2.01, 1.713, 7.536], [8.838, 10.309, 9.066], [0.637, 7.823, 11.082], [0.533, 5.074, 11.136], [8.308, 3.887, 10.967], [3.814, 0.082, 8.416], [1.738, 9.137, 7.493], [0.265, 5.264, 9.547], [1.107, 9.247, 11.747], [6.746, 8.093, 12.173], [3.924, 0.073, 13.877], [5.349, 8.063, 11.377], [0.465, 4.179, 5.828], [3.65, 2.209, 5.551], [4.071, 8.236, 12.388], [7.302, 10.122, 23.648], [2.054, 3.111, 23.666], [7.58, 8.363, 19.649], [2.055, 10.116, 23.653], [4.498, 6.608, 23.715], [2.428, 8.354, 19.507], [5.927, 3.111, 22.174], [9.742, 3.115, 23.712], [7.302, 3.118, 23.642], [0.682, 10.116, 22.182], [9.744, 6.618, 23.705], [1.005, 4.887, 18.24], [1.311, 8.814, 17.804], [8.73, 3.132, 20.003], [3.506, 2.844, 19.163], [1.996, 9.505, 15.977], [7.486, 4.726, 19.653], [2.054, 6.618, 23.664], [4.498, 3.106, 23.709], [0.684, 3.117, 22.191], [2.577, 4.71, 19.46], [1.056, 3.098, 20.088], [10.067, 4.866, 21.896], [5.045, 10.018, 18.143], [2.09, 8.364, 21.702], [0.907, 10.139, 20.012], [6.181, 10.052, 20.018], [3.461, 10.201, 19.526], [7.339, 8.365, 21.697], [10.176, 6.477, 18.424], [10.065, 8.367, 21.89], [3.897, 8.195, 17.919], [2.094, 4.868, 21.709], [8.597, 8.366, 23.279], [3.346, 1.358, 23.287], [7.373, 1.43, 19.59], [0.887, 6.932, 19.944], [7.34, 4.874, 21.693], [2.27, 1.341, 19.625], [4.497, 10.108, 23.712], [8.696, 9.973, 19.677], [9.743, 10.116, 23.705], [8.593, 1.366, 23.276], [7.337, 1.367, 21.69], [6.221, 10.186, 16.404], [6.152, 6.474, 19.898], [10.066, 1.369, 21.892], [4.811, 1.359, 21.89], [0.226, 8.416, 15.164], [8.712, 6.692, 19.778], [4.816, 4.862, 21.899], [3.346, 8.358, 23.288], [6.212, 3.169, 20.127], [5.042, 6.568, 18.178], [8.594, 4.866, 23.279], [10.157, 10.278, 18.317], [5.928, 10.112, 22.18], [0.979, 1.48, 18.045], [5.792, 1.449, 18.303], [3.582, 0.103, 16.645], [2.09, 1.371, 21.702], [4.814, 8.36, 21.896], [8.93, 4.878, 18.197], [7.304, 6.617, 23.658], [1.75, 2.769, 14.722], [0.685, 6.617, 22.187], [5.933, 6.612, 22.184], [3.349, 4.859, 23.292], [10.118, 3.126, 18.529], [6.408, 8.377, 18.02], [9.443, 6.256, 16.152], [3.44, 6.553, 19.714], [6.582, 4.227, 17.799], [2.37, 1.472, 13.332], [1.041, 6.45, 11.845], [8.282, 8.626, 15.142], [9.347, 10.051, 12.546], [6.564, 1.444, 13.936], [8.906, 1.439, 18.233], [1.208, 0.192, 14.449], [6.537, 6.465, 16.436], [10.146, 0.17, 16.242], [0.128, 2.037, 15.485], [6.594, 8.344, 15.911], [9.335, 8.306, 17.594], [8.205, 8.822, 11.495], [5.202, 0.984, 15.288], [4.943, 3.133, 17.786], [4.775, 2.721, 16.013], [7.875, 4.818, 16.268], [7.681, 3.853, 14.558], [10.133, 0.271, 9.985], [9.55, 7.781, 10.911], [9.759, 10.03, 14.388]]}, "structure_after_r2SCAN": {"cell_angstrom": [10.5, 10.5, 29.0], "elements": "Si O O Si O O O O O O O O O O Si O O O O Si O Si O Si O O O Si O O Si O Si Si O O O O O Si O O Si Si Si Si Si O O O O O O Si Si O O O Si Si Si Si O O O O O O Si Si O O O O Hf O O Hf Hf O O Hf O O O O O Hf Hf O O Hf Hf O O Hf O O O O O Hf O O O Hf Hf Hf O O Hf O O O Hf O O O O O O O O Hf O Hf Hf Hf Hf O O O O O O O O Hf Hf Hf Hf O O O O Sn O O O O O O O O Sn Ga O Ga Sn Ga O Sn O O O Ga", "tags": "1001111100110100100000001010110110011001000101000001100100111100111110012212212222211111122211212111212122211212122211221122112121112212122211111111111111111111111111", "positions_angstrom": [[5.511, 5.289, 9.932], [6.033, 1.217, 6.322], [3.886, 8.082, 8.638], [3.847, 8.923, 13.822], [0.739, 1.414, 11.985], [9.459, 3.617, 16.433], [2.859, 2.082, 10.042], [6.981, 4.848, 10.501], [4.447, 2.524, 8.049], [1.002, 2.716, 5.285], [3.602, 2.645, 12.457], [7.757, 2.883, 12.04], [8.086, 0.843, 8.008], [1.444, 7.865, 9.722], [3.244, 1.565, 8.578], [6.092, 9.52, 7.854], [1.764, 4.073, 11.34], [9.304, 9.105, 8.057], [6.905, 5.936, 6.051], [1.547, 9.244, 5.889], [5.449, 5.414, 8.301], [9.769, 4.477, 8.518], [0.288, 3.91, 7.418], [2.596, 6.413, 6.012], [8.935, 1.756, 14.164], [10.462, 9.365, 5.61], [7.709, 9.873, 10.109], [6.982, 0.121, 7.024], [9.56, 4.64, 11.729], [5.169, 6.704, 10.623], [2.14, 1.703, 5.9], [3.809, 5.101, 17.859], [9.137, 8.072, 15.869], [4.805, 9.402, 8.825], [7.857, 9.764, 5.956], [8.919, 3.457, 9.498], [2.563, 8.448, 14.677], [8.753, 5.523, 7.828], [1.642, 5.239, 5.414], [3.178, 3.335, 11.035], [5.622, 3.816, 6.15], [9.032, 7.354, 5.993], [8.516, 5.862, 6.264], [7.59, 2.625, 13.636], [4.952, 2.414, 6.498], [0.037, 0.064, 11.506], [9.152, 8.893, 6.422], [4.192, 6.049, 5.993], [2.104, 0.169, 5.348], [2.278, 7.878, 5.307], [9.487, 4.816, 5.403], [4.36, 4.257, 10.458], [5.117, 8.432, 14.61], [5.515, 5.344, 6.665], [2.284, 7.912, 8.389], [5.175, 9.372, 10.384], [2.138, 6.531, 7.567], [2.01, 1.713, 7.536], [8.813, 10.298, 9.051], [0.6, 7.853, 11.079], [0.523, 5.095, 11.134], [8.282, 3.963, 10.934], [3.814, 0.082, 8.416], [1.738, 9.137, 7.493], [0.249, 5.278, 9.552], [1.022, 9.286, 11.773], [6.642, 8.181, 12.242], [3.726, 0.164, 13.824], [5.265, 8.112, 11.401], [0.465, 4.179, 5.828], [3.65, 2.209, 5.551], [3.938, 8.324, 12.343], [7.0, 10.383, 23.558], [1.752, 3.372, 23.575], [7.261, 8.612, 19.555], [1.752, 10.376, 23.563], [4.196, 6.869, 23.624], [2.107, 8.604, 19.428], [5.625, 3.372, 22.084], [9.44, 3.376, 23.621], [7.0, 3.379, 23.551], [0.38, 10.377, 22.092], [9.441, 6.879, 23.615], [0.742, 5.162, 18.171], [0.964, 8.988, 17.753], [8.43, 3.406, 19.934], [3.202, 3.07, 19.04], [1.736, 9.647, 15.915], [7.185, 4.973, 19.545], [1.752, 6.879, 23.574], [4.196, 3.367, 23.619], [0.382, 3.378, 22.1], [2.298, 4.939, 19.368], [0.77, 3.348, 20.001], [9.765, 5.127, 21.806], [4.709, 10.276, 18.02], [1.788, 8.624, 21.612], [0.598, 10.403, 19.926], [5.871, 10.304, 19.929], [3.148, 10.445, 19.436], [7.037, 8.626, 21.607], [9.887, 6.753, 18.354], [9.763, 8.628, 21.8], [3.546, 8.445, 17.809], [1.791, 5.129, 21.619], [8.295, 8.627, 23.189], [3.044, 1.619, 23.197], [7.055, 1.692, 19.497], [0.568, 7.192, 19.894], [7.038, 5.134, 21.602], [1.966, 1.586, 19.526], [4.195, 10.369, 23.622], [8.388, 10.202, 19.585], [9.441, 10.377, 23.614], [8.291, 1.627, 23.186], [7.035, 1.628, 21.6], [5.884, 10.398, 16.27], [5.842, 6.733, 19.801], [9.764, 1.63, 21.802], [4.508, 1.62, 21.8], [-0.08, 8.657, 15.114], [8.402, 6.947, 19.69], [4.514, 5.123, 21.809], [3.044, 8.619, 23.197], [5.894, 3.428, 20.037], [4.72, 6.849, 18.09], [8.292, 5.127, 23.189], [9.837, 10.51, 18.228], [5.626, 10.373, 22.089], [0.675, 1.724, 17.946], [5.48, 1.673, 18.203], [3.251, 0.334, 16.578], [1.788, 1.632, 21.612], [4.512, 8.621, 21.806], [8.67, 5.133, 18.122], [7.002, 6.878, 23.568], [1.485, 3.01, 14.608], [0.382, 6.878, 22.097], [5.631, 6.873, 22.094], [3.047, 5.12, 23.202], [9.825, 3.374, 18.461], [6.07, 8.637, 17.924], [9.159, 6.471, 16.051], [3.129, 6.8, 19.609], [6.419, 4.258, 17.686], [2.156, 1.655, 13.302], [1.008, 6.478, 11.843], [7.969, 8.848, 15.068], [9.226, 10.127, 12.513], [6.355, 1.631, 13.872], [8.605, 1.695, 18.188], [0.994, 0.428, 14.485], [6.326, 6.625, 16.494], [9.808, 0.398, 16.194], [-0.076, 2.234, 15.449], [6.321, 8.538, 15.885], [8.995, 8.529, 17.503], [8.122, 8.817, 11.483], [4.933, 1.223, 15.152], [4.674, 3.358, 17.662], [4.438, 2.933, 15.896], [7.653, 5.0, 16.189], [7.477, 4.032, 14.482], [10.092, 0.279, 9.967], [9.504, 7.797, 10.947], [9.469, 10.267, 14.35]]}, "run_times": ["melt and quench of 2 cells with the learned potential PET-MAD, 64 runs (166 atoms): 2,485 to 5,979 s each on 4 vCPUs (AMD EPYC, Intel Xeon).", "r²SCAN relaxation, 128 runs (166 atoms): 150 to 1,558 s each on 16 vCPUs (AMD EPYC, Intel Xeon).", "HSE06 single point, 4 runs (166 atoms): 434 to 637 s each on 16 vCPUs (AMD EPYC)."]}